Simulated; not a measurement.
{"formula": "Ag2ZnAl3", "space_group": "P4/mmm", "property": "relaxed structure and formation energy", "method": {"name": "r²SCAN", "program": "dft", "known_error": "On alloys and other crystals with few anions or none in our tests, it missed measured formation enthalpies by 0.05 eV per atom and volumes by 1.5% on average. Its competing phases and elements may have used any of our builds. Put on one zero, their energies agreed within 0.13 meV per atom in nine of ten, but about one magnetic run in fifty ended in another state."}, "notes": ["A learned potential took the relaxation's first steps, and DFT finished it. No distortion of lower symmetry was looked for, except any that an order of spins or orbitals brings, so the crystal may be unstable against one.", "The hull is built from a list of measured and predicted phases of these elements, in the same method. Most of those were relaxed by a learned potential and then loosely by DFT, which in a few left the potential's cell as it was.", "In our tests the cohesive energies of 22 transition metals missed by 0.4 eV per atom on average, and a compound carries its elements' errors in proportion.", "The states at the Fermi level are averaged over about 0.1 eV.", "A label such as Al1 counts that element's sites, in the structure's order.", "The formation energy is relative to fcc Ag, hcp Zn and fcc Al.", "Our list of phases has no other structure of this formula, so none was compared."], "values": {"formation_energy_eV_per_atom": 0.038, "energy_above_hull_meV_per_atom": 72, "cohesive_energy_eV_per_atom": 2.96, "band_gap_eV": 0.0, "states_at_fermi_level_per_eV_per_atom": 0.29, "unenhanced_sommerfeld_coefficient_mJ_per_K2_per_mol_of_atoms": 0.69, "density_g_per_cm3": 6.2, "volume_Å3_per_atom": 16.17, "magnetic_order": "none", "dimensions_of_bonding": 3, "is_polar": false, "nearest_neighbours_Å": {"Zn–Al": 2.81, "Ag–Al": 2.83}, "neighbours": {"Ag": "8 Al (4 at 2.83 and 4 at 2.87 Å) and 4 Ag at 2.84 Å [cuboctahedron]", "Zn": "8 Al at 2.81 Å and 4 Zn at 2.84 Å [cuboctahedron]", "Al1": "8 Ag at 2.83 Å and 4 Al at 2.84 Å [cuboctahedron]", "Al2": "4 Zn at 2.81 Å, 4 Al at 2.84 Å and 4 Ag at 2.87 Å [cuboctahedron]"}, "lowest_mixture_of_other_formulas": [{"formula": "AgAl", "space_group": "Pmmn", "share_of_atoms": 0.5, "formation_energy_eV_per_atom": -0.043, "structure_is_from": "Alexandria"}, {"formula": "AgZn2", "space_group": "Fd-3m", "share_of_atoms": 0.25, "formation_energy_eV_per_atom": -0.048, "structure_is_by_analogy": true}, {"formula": "Al", "share_of_atoms": 0.25}], "energy_above_that_mixture_meV_per_atom": 72}, "structure": {"cell": {"a": 2.844, "c": 11.998}, "sites": [["Ag", "2g", 0, 0, 0.3336], ["Zn", "1a", 0, 0, 0], ["Al", "1d", 0.5, 0.5, 0.5], ["Al", "2h", 0.5, 0.5, 0.1631]], "relaxed_in": "r²SCAN", "before_relaxation": {"source": "a calculated one from the Alexandria database", "space_group": "P4/mmm", "cell": {"a": 2.883, "c": 12.046}, "sites": [["Ag", "2g", 0, 0, 0.3345], ["Zn", "1a", 0, 0, 0], ["Al", "1d", 0.5, 0.5, 0.5], ["Al", "2h", 0.5, 0.5, 0.1644]]}}, "notes_on_the_results": {"notes": ["No lower state came from starting with parallel spins."]}, "run_times": {"relaxation_and_ground_state": ["The learned potential PET-MAD, first guess at the structure, which DFT may not use (6 atoms): 11 s on 4 vCPUs (AMD EPYC).", "r²SCAN single point, 5 runs (6 atoms): from 4 s (288 k-points, light settings) to 11 s (288 k-points, spin-polarised, light settings) on 4 vCPUs (Intel Xeon), summing to 34 s.", "r²SCAN relaxation (6 atoms, 392 k-points, 8 steps): 17 s on 4 vCPUs (Intel Xeon).", "r²SCAN relaxation (6 atoms, 864 k-points, 5 steps): 7 s on 16 vCPUs (Intel Xeon).", "r²SCAN single point with band energies (6 atoms, 484 k-points, bands at 207 k-points): 10 s on 4 vCPUs (Intel Xeon).", "Together these used 6.7 vCPU-minutes."]}}